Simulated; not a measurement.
{"formula": "HgAs2", "space_group": "C2/m", "property": "relaxed structure and formation energy", "method": {"name": "r²SCAN+rVV10", "program": "dft", "known_error": "On layered crystals in our tests, it missed measured formation enthalpies by 0.08 eV per atom and volumes by 1.9% on average. Its competing phases and elements may have used any of our builds. Put on one zero, their energies agreed within 0.13 meV per atom in nine of ten, but about one magnetic run in fifty ended in another state."}, "notes": ["The values with spin–orbit coupling rest on a further run, with no atom moved. All the others leave it out.", "The hull is built from a list of measured and predicted phases of these elements, in the same method. Most of those were relaxed by a learned potential and then loosely by DFT, which in a few left the potential's cell as it was.", "The states at the Fermi level are averaged over about 0.1 eV."], "caution": "Some of these results are doubtful; see the notes after them.", "values": {"formation_energy_eV_per_atom": 0.055, "energy_above_hull_meV_per_atom": 55, "cohesive_energy_eV_per_atom": 2.23, "band_gap_eV": 0.0, "states_at_fermi_level_per_eV_per_atom": 0.11, "unenhanced_sommerfeld_coefficient_mJ_per_K2_per_mol_of_atoms": 0.27, "density_g_per_cm3": 7.3, "volume_Å3_per_atom": 26.59, "magnetic_order": "none", "formation_energy_with_spin_orbit_eV_per_atom": 0.046, "band_gap_with_spin_orbit_eV": 0.0, "states_at_fermi_level_with_spin_orbit_per_eV_per_atom": 0.11, "dimensions_of_bonding": 2, "is_polar": false, "nearest_neighbours_Å": {"As–As": 2.44, "Hg–As": 2.59}, "neighbours": {"Hg": "4 As (2 at 2.59 and 2 at 3.37 Å, the nearest two 180° apart) [HgAs₄, flat, with angles of 86, 94 and 180°; 4 more As at 3.67 Å]", "As": "2 As at 2.44 Å and 2 Hg at 2.59 and 3.37 Å"}, "shortest_distances_of_other_pairs_Å": {"Hg–Hg": 3.53}, "lowest_mixture_of_other_formulas": [{"formula": "As", "share_of_atoms": 0.667}, {"formula": "Hg", "share_of_atoms": 0.333}], "energy_above_that_mixture_meV_per_atom": 55}, "structure": {"cell": {"a": 11.169, "b": 3.526, "c": 4.383, "beta": 112.46}, "sites": [["Hg", "2a", 0, 0, 0], ["As", "4i", 0.1919, 0, 0.8076]], "relaxed_in": "r²SCAN+rVV10", "before_relaxation": {"source": "a calculated one from the Alexandria database", "space_group": "C2/m", "cell": {"a": 11.278, "b": 3.602, "c": 4.375, "beta": 106.54}, "sites": [["Hg", "2a", 0, 0, 0], ["As", "4i", 0.2013, 0, 0.8092]]}}, "notes_on_the_results": {"notes": ["DFT reaches this structure both by itself and after a learned potential has taken the relaxation's first steps. No distortion of lower symmetry was looked for, except any that an order of spins or orbitals brings, so the crystal may be unstable against one.", "In a separate calculation of its elastic constants at 0 K, a strain lowered the structure's energy, so it came out mechanically unstable. These values are for it undistorted.", "Through its 4 As, Hg shares edges with 2 Hg.", "The strongest bonds, judged by their lengths, form layers, and the shortest contact between those is Hg–As at 3.37 Å.", "The formation energy is relative to solid Hg and grey As.", "Another structure of this formula, one built by analogy with a form of CdAs₂, in space group I4_122, lies 17 meV per atom below the crystal. That structure has a formation energy of 0.037 eV per atom and 25.5 Å³ per atom, and is listed with 6 atoms in its primitive cell. On its own mesh of k-points, that structure's gap is zero in r²SCAN+rVV10.", "No lower state came from starting with parallel spins.", "It has no gap, as the valence and conduction bands overlap, by at least 0.58 eV.", "With spin–orbit coupling it has no gap, as the valence and conduction bands overlap by at least 0.53 eV. Without it there is none, as they overlap by at least 0.58 eV. The two overlaps come from different k-points, so a change in them needn't all be the coupling's."]}, "run_times": {"relaxation_and_ground_state": ["The learned potential PET-MAD, first guess at the structure, which DFT may not use (3 atoms): 13 s on 4 vCPUs (Intel Xeon).", "r²SCAN+rVV10 single point, 5 runs (3 atoms): from 9 s (384 k-points, light settings) to 11 s (384 k-points, spin-polarised, light settings) on 4 vCPUs (AMD EPYC), summing to 51 s.", "r²SCAN+rVV10 relaxation, 2 runs (3 atoms): 12 s (480 k-points, 9 steps) and 34 s (2,880 k-points, 7 steps) on 16 vCPUs (AMD EPYC).", "r²SCAN+rVV10 relaxation, 2 runs (3 atoms, 200 k-points): 16 s (7 steps) and 20 s (6 steps) on 4 vCPUs (AMD EPYC).", "r²SCAN+rVV10 single point with band energies, 2 runs (3 atoms, 576 k-points): 11 s (bands at 684 k-points) and 15 s (bands at 2,685 k-points) on 16 vCPUs (AMD EPYC).", "r²SCAN+rVV10 single point with band energies, 2 runs (3 atoms, 576 k-points): 11 s (bands at 29 k-points) and 11 s (bands at 15 k-points) on 4 vCPUs (AMD EPYC).", "r²SCAN+rVV10 single point with density of states (3 atoms, 1,944 k-points): 11 s on 16 vCPUs (AMD EPYC).", "r²SCAN+rVV10+SOC single point with density of states (3 atoms, 1,944 k-points): 39 s on 16 vCPUs (AMD EPYC).", "r²SCAN+rVV10+SOC single point with band energies (3 atoms, 1,944 k-points, bands at 14 k-points): 21 s on 16 vCPUs (AMD EPYC).", "Together these used 46 vCPU-minutes."]}}